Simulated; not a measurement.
{"formula": "EuCdSn", "space_group": "P6_3mc", "property": "surface energy and work function", "of": {"face": "(1 0 -1 0)", "termination": "half a plane of Eu, with CdSn at 1.43 Å beneath it as cut"}, "method": {"name": "r²SCAN on a slab", "program": "dft", "known_error": "In our r²SCAN tests on four faces of Fe and Ni, work functions were 0.25 to 1.0 eV too low, and Fe's mean surface energy matched measurement; other magnets' are untested."}, "notes": ["The slab was started in the crystal's magnetic order, and no other was tried at the face.", "The surface stress is rough: in our test on one face of a metal, it went from 0.8 to 1.9 N/m with the mesh and the thickness.", "The moments are sizes, for each element's outermost atoms, however deep those lie. Each is within a sphere whose radius is about 0.4 of its atom's shortest bond, so a change in that bond at the face changes the value by that alone.", "The cut leaves half of one plane on each side, and a face that ends in a whole plane can have very different values.", "The cut breaks 15.5 Eu–Cd (3.26 to 3.69 Å), 15.5 Eu–Sn (3.30 to 3.64 Å), 5.2 Cd–Sn (2.93 Å) and 5.2 Eu–Eu (3.93 Å) bonds per nm², for the two new faces together.", "The slab is bare and stoichiometric. A learned potential (PET-OMat) chose its cut and starting positions, from which r²SCAN relaxed it. A reconstruction may have been missed, and no other thickness was tried.", "The values leave out spin–orbit coupling.", "The remaining notes are on the crystal's structure and ground state.", "r²SCAN puts Eu's filled 4f levels too high, which narrows the gap of a compound of divalent Eu or closes it, and its volume can be 5% too small.", "r²SCAN can choose the wrong magnetic order in a metal."], "structure": {"cell": {"a": 4.94, "c": 7.853}, "sites": [["Eu", "2a", 0, 0, 0], ["Cd", "2b", "1/3", "2/3", 0.2022], ["Sn", "2b", "1/3", "2/3", 0.7889]], "relaxed_in": "r²SCAN", "starting_structure": "a calculated one from the Materials Project", "slab": {"atoms": 18, "thickness_A": 12.8, "surface_cell": {"a": 4.94, "b": 7.85, "gamma": 90.0}}}, "values": {"surface_energy_J_per_m2": 0.97, "work_function_eV": 2.43, "tensile_surface_stress_averaged_over_directions_N_per_m": 0.0, "outer_atoms_move_out_from_slab_middle_A": {"Eu": -0.23}, "moment_within_spheres_of_topmost_atoms_μB": {"Eu": 6.93}, "their_moment_within_spheres_in_the_crystal_μB": {"Eu": 6.89}}, "ground_state": {"method": "r²SCAN", "program": "dft", "energy_above_hull_meV_per_atom": 0, "magnetic_order": "ferromagnetic"}, "notes_on_the_results": {"notes": ["Another cut of this face gives 1.04 J/m², as the mean of its two sides.", "The remaining notes are on the crystal's structure and ground state.", "Spin–orbit coupling takes the ground state's density of states at the Fermi level from 0.14 to 0.38 per eV per atom."]}, "run_times": {"this_property": ["The learned potential PET-OMat, first guess at the structure, which DFT may not use (6 atoms): 8 s on 4 vCPUs (AMD EPYC).", "The learned potential PET-OMat, screening and relaxations of candidate slabs, 3 runs (at most 96 atoms): from 32 s (1 face) to 5.7 min (12 faces) on 16 vCPUs, summing to 7.4 min.", "r²SCAN relaxation in a fixed cell, 5 runs (spin-polarised, cell with vacuum): from 31 s (12 atoms, 64 k-points, 4 steps) to 8.3 min (36 atoms, 16 k-points, 7 steps) on 16 vCPUs (AMD EPYC), summing to 14 min.", "r²SCAN single point, 7 runs (spin-polarised): from 27 s (12 atoms, 121 k-points, cell with vacuum) to 6.7 min (36 atoms, 36 k-points, cell with vacuum) on 16 vCPUs (AMD EPYC), summing to 17 min.", "r²SCAN single point, 2 runs (6 atoms, spin-polarised): 47 s (1,089 k-points) and 4.0 min (1,232 k-points) on 4 vCPUs (AMD EPYC).", "Together these used 11 vCPU-hours.", "These runs were for 5 cuts of its faces together."]}}